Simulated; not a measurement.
{"formula": "MgCu4Bi", "space_group": "F-43m", "property": "orbital make-up of the electronic states", "method": {"name": "r²SCAN, with Löwdin's projections of the states", "program": "our DFT code", "known_error": "In our tests on 61 crystals, our DFT code and VASP agreed within 0.05 eV on a centre and 1 point on a share nine times in ten, but another choice of orbitals often changes a share by 10 to 60% of itself, and typically moves a centre by 0.1 eV, or by 0.3 for an early metal's d and 0.7 for a metal's p."}, "notes": ["Our DFT code projects the states on free atoms' orbitals, made orthogonal by Löwdin's method, and our own script averages over energy, so counts and shares are approximate.", "A shell's centre is the mean energy of the middle 80% of its filled states, over all its element's atoms, and its marks are the means around their 10% and 90% points. Its count includes its share of the bonds, so a formally empty shell has one too.", "Energies are from the Fermi level, and states are counted down to −12 eV, or −17 for Bi 6s and Bi 6p. A shell may have gaps between its marks, so its centre is a mean and needn't be a level. Weight in a distant band can pull a mark far out, and the centre too.", "Densities of states are of both spins, and are converged to about 5%, except beside narrow peaks and in dips. Those at the Fermi level are averaged over about 0.1 eV, so beside a steep edge they take in its tail.", "These states are calculated without spin–orbit coupling, which would split Bi 6p."], "caution": "Some of these results are doubtful; see the notes after them.", "values": {"filled_shells": {"Cu 3d": {"electrons_per_atom": 9.8, "centre_eV": -3.12, "lower_mark_eV": -4.3, "upper_mark_eV": -2.1}, "Bi 6s": {"electrons_per_atom": 1.9, "centre_eV": -11.27, "lower_mark_eV": -12.5, "upper_mark_eV": -3.5}, "Bi 6p": {"electrons_per_atom": 4.0, "centre_eV": -4.06, "lower_mark_eV": -6.9, "upper_mark_eV": -1.0}}, "states_at_the_fermi_level_per_eV_per_atom": 0.27, "mean_states_per_eV_per_atom_in_ranges_from_the_fermi_level": {"−1.5 to 0 eV": 0.4, "−0.3 to 0 eV": 0.39, "0 to 0.3 eV": 0.28, "0 to 1.5 eV": 0.25}, "shares_at_the_fermi_level_percent": {"Bi 6p": 22, "Cu 3d": 16, "Bi 6s": 5, "the rest": 57}, "states_at_the_fermi_level_per_eV_per_atom_of_its_element": {"Cu 3d": 0.066, "Bi 6s": 0.082, "Bi 6p": 0.35}}, "structure": {"cell": {"a": 7.158}, "sites": [["Mg", "4a", 0, 0, 0], ["Cu", "16e", 0.6261, 0.6261, 0.6261], ["Bi", "4c", 0.25, 0.25, 0.25]], "relaxed_in": "r²SCAN", "starting_structure": "a calculated one from the Alexandria database"}, "ground_state": {"method": "r²SCAN", "program": "our DFT code", "energy_above_hull_meV_per_atom": 102, "magnetic_order": "none"}, "notes_on_the_results": {"notes": ["Within 1.5 eV of the Fermi level the density of states, per eV and atom and averaged over about 0.1 eV, is highest (0.90) at −1.35 eV. Within 1.5 eV of the Fermi level it is lowest (0.12) at −0.55 eV.", "The rest of the states lies in shells that aren't named, such as most elements' outer s, or in no orbital, as between the atoms. At the Fermi level it is so large that the named shells are a poor description. Most metals' empty p shells aren't projected on, so their neighbours' counts and shares take in part of that weight."]}, "run_times": {"this_property": ["Our DFT code, r²SCAN single point with density of states (6 atoms, 9×9×9 k-mesh, 16×16×16 k-mesh for the density of states): 54 s on 4 vCPUs (Intel Xeon)."]}}